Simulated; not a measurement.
{"formula": "Li8N2Se", "space_group": "I4_1md", "property": "point defect", "of": {"defect": "Si on N's site"}, "method": {"name": "HSE06 supercell at one k-point, with the atoms held where r²SCAN left them after a search in PBEsol, and corrected for its size", "program": "VASP 6.6.1, with our DFT code for the band gap and the permittivities, and pydefect 0.10.1 for the correction"}, "notes": ["Charges from +3 to −1 were calculated, in a supercell of 88 atoms whose images lie 9.9 Å apart. There, at one mean-value k-point, away from Γ, VASP relaxed 16 defect structures with PBEsol, and then, with r²SCAN, the best at each charge that the defect held. A relaxation stops, often at its first step in the second functional, once it is predicted to gain under 4 meV more in the first or 8 meV in the second, and that gain is counted. One that runs out of steps may have up to 50 meV left. The size correction (after Kumagai and Oba) uses a static permittivity of 18.5 to 18.6 by axis.", "VASP then ran HSE06 on six of the defect's structures and on the perfect cell, with the atoms held. Those are the states that were stable in r²SCAN or might become so, and the hybrid hasn't tested any other charge. The valence-band top is the perfect cell's highest level, moved by r²SCAN's step from its k-point to the true top, and the gap of 3.0 eV is HSE06's by our DFT code.", "The remaining notes are on the crystal's structure and ground state.", "The gap in r²SCAN is typically 20 to 30% too narrow, by our tests."], "caution": "Some of these results are doubtful; see the notes after them.", "values": {"host_band_gap_eV": 3.0, "stable_charges": [3, 0, -1], "further_charges_may_be_stable": true, "transition_levels": [{"charges": "+3/0", "above_valence_band_eV": 1.47, "below_conduction_band_eV": 1.54}, {"charges": "0/-1", "above_valence_band_eV": 2.1, "below_conduction_band_eV": 0.9}]}, "structure": {"cell": {"a": 7.02, "c": 9.897}, "sites": [["Li", "4a", 0, 0, 0], ["Li", "4a", 0, 0, 0.4229], ["Li", "8b", 0, 0.1533, 0.1935], ["Li", "16c", 0.1881, 0.2353, 0.5584], ["N", "8b", 0, 0.2685, 0.3841], ["Se", "4a", 0, 0, 0.7349]], "relaxed_in": "r²SCAN", "starting_structure": "a calculated one from the Materials Project"}, "ground_state": {"method": "r²SCAN", "program": "our DFT code", "energy_above_hull_meV_per_atom": 0, "magnetic_order": "none"}, "notes_on_the_results": {"notes": ["As the Fermi level rises through the gap, the defect's charge goes from +3 to 0, then −1. (+3/0) lies 1.47 eV above the valence-band top and 1.54 eV below the conduction-band bottom. It takes more than one electron at once (negative U), and there the charge +2 lies 0.73 eV higher and +1 lies 0.25 eV higher. (0/−1) lies 2.10 eV above the valence-band top and 0.90 eV below the conduction-band bottom.", "Counting from the valence-band top, the study from r²SCAN's energies, in the same gap, has (+3/0) at 1.44 eV; (0/−1) at 2.25 eV.", "At a charge of −1, it has 10 Li at 2.26 to 2.54 Å, where N had 9 Li at 1.92 to 2.18 Å, and 2 Li atoms have moved 0.8 to 0.9 Å off their sites. At a charge of 0, with one unpaired electron and 40% of the atoms' spin on one Si, it has 10 Li at 2.30 to 2.61 Å, where N had 9 Li at 1.92 to 2.18 Å, and 4 Li atoms have moved 0.7 to 0.8 Å off their sites. At a charge of +3, it has 2 N at 1.80 Å, where N had 9 Li at 1.92 to 2.18 Å (of which 9 Li are now 2.40 to 4.45 Å away), and lies 2.4 Å off the site, and one Li atom has moved 2.6 Å away from the defect's site.", "No charge more positive than +3 was calculated, though it may reach one, so a level may be missing. At a charge of +3 it has moved so far that it is really an interstitial beside a vacancy. Only the nearest neighbours are listed, so longer bonds may be left out.", "HSE06 often makes so wide a gap too narrow, by a few tenths of an eV or, in the widest, by over 2 eV, so levels may lie further from one edge or both than is given, and one just inside the true gap may be missed."], "on_the_method": {"known_error": "Only two deep acceptors' levels were checked, which were 0.06 and 0.13 eV deeper than measured."}}, "run_times": {"this_property": ["Our DFT code, r²SCAN single point (22 atoms, 75 k-points): 10 s on 4 vCPUs (Intel Xeon).", "Our DFT code, HSE06 single point with band energies (22 atoms, 75 k-points, bands at 4 k-points): 1.8 min on 16 vCPUs (Intel Xeon).", "Our DFT code, r²SCAN single point with band energies (22 atoms, 75 k-points, bands at 4 k-points): 12 s on 4 vCPUs (Intel Xeon).", "Our DFT code, r²SCAN DFPT Γ-point phonons, permittivity and Born charges with their ground state (22 atoms, 75 k-points, further k-points of its own for the field's response): 41 s on 16 vCPUs (AMD EPYC).", "pydefect, finite-size charge corrections, 27 runs: 2 to 6 s each on 4 vCPUs, summing to 91 s.", "Its runs, timed or not, include those on the perfect crystal, and the semilocal search for the defect's structures."]}}